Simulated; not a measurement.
{"formula": "WNiRhIr", "space_group": "I-4m2", "property": "plasma frequency and Fermi velocity", "method": {"name": "r²SCAN", "program": "The DFT code and BoltzTraP2 26.3.1", "known_error": "In our tests on 28 metals, its plasma frequencies missed the measured ones by 13% in the median and were mostly too high, most of all in the magnets Fe and FeSn, at 1.7 and 2.6 times the measured."}, "notes": ["BoltzTraP2 interpolated the bands from 330 irreducible k-points. The sums over the Fermi surface are at 300 K, without spin–orbit coupling. The plasma frequency is Drude's, unscreened. All electrons are taken to have one mean free path λ, which isn't calculated. Correlations that make electrons heavier are left out."], "structure": {"cell": {"a": 3.84, "c": 7.348}, "sites": [["W", "2a", 0, 0, 0], ["Ni", "2b", 0, 0, 0.5], ["Rh", "2c", 0, 0.5, 0.25], ["Ir", "2d", 0, 0.5, 0.75]], "relaxed_in": "r²SCAN", "starting_structure": "a calculated one from the Alexandria database"}, "values": {"plasma_frequency_eV": 4.8, "rms_fermi_velocity_1e5_m_per_s": 3.83, "resistivity_times_mean_free_path_1e-16_ohm_m2": 9.6, "lowest_plasma_frequency_eV": 4.57, "highest_plasma_frequency_eV": 5.22, "resistivity_times_mean_free_path_along_best_axis_1e-16_ohm_m2": 7.46, "resistivity_times_mean_free_path_along_worst_axis_1e-16_ohm_m2": 11.2}, "ground_state": {"method": "r²SCAN", "program": "dft", "energy_above_hull_meV_per_atom": 41, "magnetic_order": "none"}, "notes_on_the_results": {"notes": ["The plasma frequency is 4.57 eV in the ab plane and 5.22 along c, with a root mean square of 4.80. On their own k-mesh, these sums have 0.81 states per eV and atom at the Fermi level.", "The resistivity times λ is 11.2 × 10⁻¹⁶ Ω m² in the ab plane and 7.46 along c, with a harmonic mean of 9.60."]}, "run_times": {"this_property": ["r²SCAN single point with band energies, 3 runs (4 atoms, 800 k-points): from 10 s (bands at 163 k-points) to 16 s (bands at 320 k-points) on 4 vCPUs (AMD EPYC), summing to 42 s.", "BoltzTraP2, band interpolation and Boltzmann transport, 2 runs (4 atoms): 16 s (5 bands, 163 irreducible k-points) and 19 s (6 bands, 330 irreducible k-points) on 4 vCPUs (Intel Xeon).", "Together these used 5.1 vCPU-minutes."]}}